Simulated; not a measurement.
{"property": "migration barrier of a dopant or an impurity", "host": "InGaZnO4", "host_structure": "ordered crystalline", "guest": "Sn", "defect": "interstitial Sn", "charge": 2, "unpaired_electrons": 0, "choice_of_charge": "A rough first look in r²SCAN tried the charges +4, +2 and 0, and set aside 0, for which it had no lowest form that held its carriers. This one was taken as the lowest of the rest over part of the gap. It needn't be the stable one at a given Fermi level.", "definition": "The highest point of the lowest path that was found on which the guest can travel without end in at least one direction, counted from the defect's lowest form (a form is a relaxed local minimum), at a fixed charge and spin. As for diffusion in equilibrium, the path needn't pass through that form, though a guest that starts there has to get out of it first. The guest may take a host atom's site while that atom stays beside it (within 3.3 Å for the lowest form, unless the path has a lower one, and about 4.6 Å on the way, or 0.3 Å more in the larger cell). It leaves out the energy to form the defect, and any trapping at others.", "method": "Plane-wave PAW DFT in our DFT code, on the host's r²SCAN lattice, with the supercell fixed and all atoms free. Forms were relaxed from many starts and joined by climbing-image elastic bands, in r²SCAN at 420 eV, in 84 sites with one mean-value k-point. The search then went on from its low forms and hops in 252 sites with one mean-value k-point. In all it took 227 relaxations and 211 bands in r²SCAN. r²SCAN's barrier is from single points on the deciding structures, at 520 eV with 2×2×2 k-points. HSE06's adds to each of those the change from r²SCAN to HSE06 in the 84-site cell, where both relaxed the forms and the bands. HSE06 had no search of its own. The barrier has no spin polarisation. Single points at 420 eV, with the searches' k-points, then tested the lowest form and the highest saddle against r²SCAN's triplet and, if that lay under 2.5 eV above, against a start with opposite spins. Warnings about magnetism can come from those. A charged cell has a uniform background, and no correction, which would nearly cancel in a barrier. There is no zero-point, thermal, spin–orbit or added dispersion term.", "known_errors": "Against measured barriers of interstitials, r²SCAN missed 13 in covalent semiconductors, mostly silicon, by 0.11 eV on average (at worst 0.75 too low); 5 of H, Li and He in TiO₂, SnO₂ and In₂O₃ by 0.42 eV on average (at worst 1.15 too low); and 10 loosely measured ones, most in nitrides, by 0.43 eV on average (at worst 1.15 too low). HSE06 did about as well. None was of a halogen or in HfO₂, ZrO₂ or Al₂O₃, and a measured barrier can include trapping or be along a harder direction. The search can miss a lower form or path. A second one, with other random starts and twice the effort, moved 3 of 97 barriers by over 0.1 eV. VASP, on the same structures, came within 0.02 eV of 18 r²SCAN barriers of closed-shell defects in hosts with a gap, on average, and 0.11 at worst.", "doubts": ["Some of these results are doubtful; see the notes after them."], "migration_barrier_eV": {"r2SCAN": 1.52, "HSE06": 1.53}, "r2SCAN_barrier_is_for_travel": "along [0 1 0]", "directions": {"about": "These are r²SCAN's as relaxed, and those by extent count from form A. Directions and planes are in the conventional cell, and stand for their equivalents, which together may span more dimensions than one path does. All but the lowest had a lighter search, and so are upper bounds.", "r2SCAN_barriers_by_extent_of_travel_eV": {"along [0 1 0]": 1.51, "within the (0 0 1) plane": 1.56, "in all three dimensions": 1.98}}, "path": {"about": "Structures and energies here are r²SCAN's as relaxed, before the final single points, and energies count from form A. A letter stands for all of a form's copies by symmetry, and a hop may be taken either way. Up to five of the lowest forms are listed, with those on the path. Other atoms than those named may lie well off their sites.", "forms": {"A": {"r2SCAN_energy_eV": 0.0, "is": "Sn between the sites, with a displaced In atom 2.5 Å from it. Nearest to the guest are 4 O at 1.99 to 2.12 Å."}, "B": {"r2SCAN_energy_eV": 0.06, "is": "Sn between the sites, with a displaced In atom 2.5 Å from it. Nearest to the guest are 4 O at 2.00 to 2.08 Å."}, "C": {"r2SCAN_energy_eV": 0.09, "is": "Sn on a site of Zn, with a displaced Zn atom 2.9 Å from it. Nearest to the guest are 5 O at 1.98 to 2.13 Å."}, "D": {"r2SCAN_energy_eV": 0.16, "is": "Sn on a site of Ga, with a displaced Ga atom 3.0 Å from it. Nearest to the guest are 5 O at 1.98 to 2.06 Å."}, "E": {"r2SCAN_energy_eV": 0.17, "is": "Sn on a site of Ga, with a displaced Ga atom 3.0 Å from it. Nearest to the guest are 5 O at 1.96 to 2.07 Å."}, "F": {"r2SCAN_energy_eV": 0.72, "is": "Sn between the sites. Nearest to the guest are 4 O at 2.03 to 2.06 Å and 1 Ga at 2.46 Å."}, "G": {"r2SCAN_energy_eV": 1.14, "is": "Sn between the sites. Nearest to the guest are 4 O at 2.05 to 2.09 Å and 1 Zn at 2.42 Å."}, "H": {"r2SCAN_energy_eV": 1.31, "is": "Sn between the sites. Nearest to the guest are 3 O at 2.03 to 2.04 Å and 1 Ga at 2.49 Å."}, "I": {"r2SCAN_energy_eV": 1.31, "is": "Sn between the sites. Nearest to the guest are 3 O at 2.07 to 2.12 Å, 1 O at 2.40 Å and 1 Zn at 2.55 Å."}, "J": {"r2SCAN_energy_eV": 1.32, "is": "Sn between the sites. Nearest to the guest are 3 O at 2.01 to 2.08 Å and 1 Zn at 2.49 Å."}}, "hops": [{"hop": 1, "between": ["A", "G"], "largest_moves": "O by 0.9 Å, O by 0.9 Å and Sn by 0.8 Å", "r2SCAN_energies_along_it_eV": [0.0, 0.46, 1.47, 1.25, 1.14]}, {"hop": 2, "between": ["G", "J"], "largest_moves": "Sn by 1.0 Å", "r2SCAN_energies_along_it_eV": [1.14, 1.23, 1.42, 1.36, 1.32]}, {"hop": 3, "between": ["H", "J"], "largest_moves": "Sn by 0.9 Å", "r2SCAN_energies_along_it_eV": [1.31, 1.36, 1.36, 1.38, 1.32]}, {"hop": 4, "between": ["F", "H"], "largest_moves": "Sn by 1.7 Å", "r2SCAN_energies_along_it_eV": [0.72, 0.88, 1.25, 1.23, 1.33, 1.31]}, {"hop": 5, "between": ["I", "F"], "largest_moves": "Sn by 2.1 Å", "r2SCAN_energies_along_it_eV": [1.31, 1.41, 1.51, 1.47, 1.49, 1.4, 1.33, 1.12, 0.71, 0.72], "is_the_highest": true}], "a_sequence_of_hops_that_repeats": [1, 2, 3, 4, 5, 5, 4, 3, 2, 1], "at_the_highest_saddle": "Nearest to the guest are 3 O at 2.02 to 2.11 Å."}, "r2SCAN_as_relaxed_by_sites_in_the_supercell_eV": {"84": 1.63, "252": 1.51, "84, for the larger cell's form and saddle": 2.0}, "structures": {"about": "The cells are the host's r²SCAN ones. The atoms are those within 4.5 Å of the guest, in Å from it, as r²SCAN relaxed them. The saddle needn't lie beside the lowest form.", "space_group": "P2/m (10)", "conventional_cell_ang": [[5.758, 0.0, 0.0], [0.0, 3.296, 0.0], [-2.003, 0.0, 8.598]], "supercell_ang": [[7.76, 9.887, -8.598], [7.76, -9.887, -8.598], [-9.513, 9.887, -8.598]], "lowest_form": ["Sn 0.00 0.00 0.00", "O -0.12 0.00 1.98", "O 1.06 1.81 0.01", "O 1.06 -1.81 0.01", "O -2.11 0.00 0.09", "In -0.01 0.00 -2.51", "Zn 1.05 1.83 2.04", "Zn 1.05 -1.83 2.04", "Ga -2.09 0.00 2.08", "O -1.07 1.85 -2.39", "O -1.07 -1.85 -2.39", "O 2.14 0.00 -2.47", "In 0.00 3.33 -1.20", "In 0.01 -3.33 -1.20", "In 2.91 1.66 -1.19", "In 2.91 -1.66 -1.19", "In -2.90 1.67 -1.22", "In -2.90 -1.67 -1.22", "O -1.90 3.25 -0.05", "O -1.90 -3.25 -0.05", "O 3.79 0.00 -0.05", "O -2.89 1.69 2.17", "O -2.89 -1.69 2.17", "O 2.99 1.65 2.14", "O 2.99 -1.65 2.14", "O -0.11 3.35 2.25", "O -0.11 -3.36 2.25", "Ga -1.94 3.31 1.90", "Ga -1.94 -3.31 1.90", "Ga 3.87 0.00 1.90", "O 1.92 3.25 -2.33", "O 1.92 -3.25 -2.33", "O -3.78 0.00 -2.34", "O -1.86 0.00 4.04", "O 0.83 -1.62 4.11", "O 0.83 1.61 4.11"], "highest_saddle": ["Sn 0.00 0.00 0.00", "O 1.65 0.19 -1.16", "O -1.10 -1.35 -1.03", "O -1.10 1.71 -0.56", "Zn 1.76 0.19 1.84", "O 0.69 -1.60 2.00", "Ga -1.22 -1.48 1.91", "O 0.67 1.91 1.83", "O -2.13 0.18 1.70", "Ga -1.22 1.91 1.61", "O -0.30 0.35 -2.92", "In 0.82 -1.53 -2.44", "In 0.86 1.97 -2.20", "In -2.25 0.20 -2.09", "O 1.66 -2.96 -0.84", "Zn 1.68 -3.08 1.12", "O 1.70 3.43 -0.81", "O 3.63 0.20 1.51", "O -2.07 -3.04 1.51", "Zn 1.67 3.48 1.18", "O -3.97 0.20 -0.77", "In 3.70 0.20 -1.75", "O 1.59 0.22 3.81", "In -2.14 -3.12 -1.77", "O -1.21 -1.45 3.79", "O -1.20 1.87 3.61", "Zn -4.07 0.20 1.21", "O -0.29 -3.26 -2.87", "Ga 0.71 -1.52 4.04", "O -2.11 3.51 1.55", "O 2.92 -1.46 -2.94", "In -2.12 3.50 -1.68", "Ga 0.67 1.92 3.98"]}, "notes_on_the_results": {"doubts": ["r²SCAN's barrier changed by -0.48 eV from the smaller supercell to the larger, so it may not be converged in the cell's size.", "In r²SCAN a form with the displaced host atom further from the guest, or the host further rearranged, lies up to 0.3 eV below the lowest compact form. It isn't the zero here, so the barrier may be too low by that much, or the defect may break up before it travels."]}, "warnings_in_any_run_including_those_set_aside": {"cutoff_below_recommended": "The cutoff of 420 eV is below the recommended 500 eV.", "neb_end_point": "The last end point is at least 0.104 eV higher than another geometry on the same side of the energy maximum, so the barrier from this end point is underestimated.", "barrier_in_doubt": "The path is highest at an end point, so it has no barrier, to the accuracy of force_tolerance.", "lost_moment": "An atom or the cell lost its initial magnetic moment."}, "run_times": ["a first look at one charge, with several r²SCAN relaxations side by side, in our DFT code (85 atoms): 179 s on 16 vCPUs (AMD EPYC).", "a stretch of the search, which is many r²SCAN relaxations and elastic bands, in our DFT code, 9 runs (85 to 253 atoms): 3,309 to 6,760 s each on 16 vCPUs (AMD EPYC, Intel Xeon).", "r²SCAN single point, in our DFT code, 2 runs (85 atoms): 19 to 24 s each on 16 vCPUs (AMD EPYC).", "r²SCAN single point, at the higher cutoff and on the finer mesh, in our DFT code, 8 runs (253 atoms): 200 to 358 s each on 16 vCPUs (AMD EPYC).", "relaxations in r²SCAN and then in HSE06, in our DFT code, 3 runs (85 atoms): 74 to 158 s each on 16 vCPUs (AMD EPYC).", "elastic bands in r²SCAN and then in HSE06, with their ends' relaxations, in our DFT code, 5 runs (85 atoms): 389 to 672 s each on 16 vCPUs (AMD EPYC).", "HSE06 single point, in our DFT code (85 atoms): 70 s on 16 vCPUs (AMD EPYC).", "r²SCAN single points that test a closed shell against spin-polarised states, in our DFT code (253 atoms): 654 s on 16 vCPUs (AMD EPYC).", "r²SCAN and HSE06 single points that test a closed shell against spin-polarised states, in our DFT code, 2 runs (85 atoms): 325 to 371 s each on 16 vCPUs (AMD EPYC)."]}